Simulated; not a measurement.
{"property": "capture of carriers at a defect's level", "host": "4H-SiC", "formula": "SiC", "space_group": "P6_3mc", "defect": "Mg on a site of Si next to S on a site of C", "symbol": "Mg_Si–S_C", "level": "(+1/0)", "lies_on": "the quasi-cubic site of C and the quasi-cubic site of Si", "series": ["Capture at the levels of Mg_Si–S_C in 4H-SiC", "Capture at the (+1/0) level of Mg_Si in 4H-SiC, alone and with a neighbouring defect", "Capture at the (+1/0) level of S_C in 4H-SiC, alone and with a neighbouring defect"], "method": "Every value is calculated by DFT, and not measured, in our plane-wave PAW DFT code. Each is under its method's name: the screened hybrid HSE06; DD-r²SCAN, which is r²SCAN with a share of 1/ε∞ = 0.151 of unscreened exact exchange; the middle-range hybrid HISS; or plain r²SCAN, whose gap is too narrow. The cell has 160 sites, on r²SCAN's lattice, with a shifted 2×2×2 k-mesh and smooth cutoffs centred on 390 eV (HSE06, DD-r²SCAN, HISS and r²SCAN). Each charge's start came from a search of many sites, shapes and spins in r²SCAN and HSE06, on an earlier build. HSE06 relaxed those starts. To find two states that a downhill path joins, one charge's structure is then given the other charge and relaxed. Each method relaxed both states at those spins, and followed each along the line through the minima, with closed shells kept unpolarised. Lower electronic states were searched for at both minima's structures, and not at the other points. The points take a looser SCF tolerance than the default, which moved a test's energy by under 0.2 meV. Where the carrier leaves its orbital on the defect, the difference of the two curves is extended as a straight line. Levels have Kumagai and Oba's correction (Phys. Rev. B 89, 195205), and count from that method's own band edges. The ions beyond the cell are added, as a second vibration that a point charge displaces, to the relaxation energies, Huang–Rhys factors, light, barriers and cross-sections. Cross-sections follow Alkauskas, Yan and Van de Walle (Phys. Rev. B 90, 075202), on each method's anharmonic curves. All take HSE06's electron–phonon coupling with the bands within 26 meV of the edge, uncorrected for the cell's charge, and a point charge's Sommerfeld factor at HSE06's harmonic mean mass. That analysis is by our own code. There is no spin–orbit coupling, dispersion term, vibrational entropy or narrowing of the gap by vibrations.", "lab_check": {"result": "This kind missed most of the marks that were set before it was compared with measurements. Only its levels passed. The figures are HSE06's, mostly for Si, Ge and GaN, and no gate oxide or silicon nitride was checked.", "levels": "Passed in HSE06 and DD-r²SCAN, and missed in the other two. 55 of 57 were found, and missed by 0.13 eV on average (10% of the gap), and by up to 0.67. DD-r²SCAN's missed by 0.13, HISS's by 0.18 and r²SCAN's by 0.28. Differences within a host missed by 0.14 eV, which is 90% of their mean size, though those over 0.2 eV had the right sign in 93% of pairs. The only three in oxides (Ga₂O₃ and ZnO) were all about 0.4 eV too shallow (34 to 71% of their depth). HSE06's gaps of GaN and AlN are 8% too narrow, and the other hybrids' 5 to 16% too wide. Oxides' gaps may be further off.", "relaxation_energies": "Missed. 20 were too large by 0.17 eV on average (53% of the measured mean), as an offset and not a factor, and the other hybrids' were larger still. In GaN about 0.07 eV of that comes from how the measured ones are defined. Changes within a host were good to 28%, and those over 0.1 eV had the right sign in 96% of pairs. Ten phonon energies were 37% too low, largely as they leave out the ions beyond the cell.", "light": "Missed. All 16 energies were too low, by 0.45 eV on average (17%; DD-r²SCAN's missed by 12% and HISS's by 11%) and by up to 1.3 in ZnO, though changes over 0.2 eV within a host all had the right sign. Ten widths in GaN were within 11% on average, but their order was unreliable.", "cross_sections": "Missed badly. 30 of 44 got a value. The 16 that release under three times their relaxation energy were off by a median factor of 10, and by up to 10⁵. The other 14 were off by a median factor of about 6,000, and by up to 10¹⁰ or more, nearly all too low, as were all 7 at attractive centres.", "barriers": "Missed. The cross-sections' own had a value for only 11, which missed by 0.02 eV on average, or as much as their size. Of the 16 classical barriers on the curves, 8 were under 0.1 eV, and the rest were 0.12 to 2.3 eV. So a high barrier or a small cross-section here doesn't show that the real capture is slow."}, "known_error": "A random sample, of 69 levels of 25 defects, was repeated in HSE06 in a cell about twice as large, at one k-point. In gaps over 2 eV the levels moved by 0.3% of the gap on average, the relaxation energies by 1.5% of their mean and the barriers by 5% of theirs. In narrower gaps those were 1.3%, 7% and 27%, the last mostly in a few cases. Cross-sections typically moved under twofold, but at worst by over 10⁵ (in Ge). By the later, fuller set of those repeats, about one in nine distances between the minima, and one in seven Huang–Rhys factors, moved by 10% or more. Searching 26 crossings in all coordinates changed their barriers by about 20% of their mean, and lowered 5 by over 0.1 eV. In a small cell, VASP's HSE06 repeated 172 sums of the two relaxation energies to 0.3% of their mean in the wider gaps, and to 0.5% in the narrower. In one more it ended in another electronic state, and was 55% higher. A barrier that rests on an extended curve is rough. Searching 61 defects again, with three times the random moves, found a lower state at 7 of their 183 stable charges (4%).", "definitions": "Q is the mass-weighted distance along the straight line from the higher charge's minimum (x = 0) to the lower's (x = 1). A charge's relaxation energy is its energy at the other's structure above its own minimum. Its phonon energy is from the cell's curvature along Q about that minimum, and its Huang–Rhys factor counts the phonons in its relaxation. A barrier on the curves is the least classical energy at which the two states meet, with the carrier at its band's edge. Tunnelling or a crossing off the line can make a real activation energy far lower, and a repulsive centre's field adds to it. Marcus's is (released − λ)²/4λ, for the mean relaxation energy λ, where the two are within twofold. A capture is inverted if it releases more than the final charge's relaxation energy. Light's energies are vertical ones, between the level and that band's edge. They're given where they lie in the gap and both charges keep the carrier on the defect, and don't show that it glows. A width is at half height, for a Gaussian. It takes one vibration along the line for all those in the cell, and so is narrower than they would give wherever soft and stiff ones both take part. A cross-section is for direct capture by many phonons alone, into one final structure, and is the coefficient over √(3kT/m), with the density-of-states mass. It leaves out capture through excited or hydrogen-like states, other vibrations, Auger capture and light, so a real one can be far larger. The carrier is taken to be in its band, though many oxides trap holes by themselves. A host's atom between the sites, with an empty site beside it, has sometimes just swung aside by about 1 Å, with its bonds whole. A small v is a vacancy.", "band_gap_eV": {"HSE06": 3.14, "DD-r²SCAN": 3.5, "HISS": 3.68, "r²SCAN": 2.61}, "level_above_valence_band_eV": {"HSE06": 0.39, "DD-r²SCAN": 0.54, "HISS": 0.63, "r²SCAN": 0.16}, "distance_between_the_minima_u½Å": {"HSE06": 0.76, "DD-r²SCAN": 0.79, "HISS": 0.87, "r²SCAN": 0.51}, "longest_move_of_an_atom_Å": {"HSE06": 0.07, "DD-r²SCAN": 0.07, "HISS": 0.08, "r²SCAN": 0.04}, "part_of_each_relaxation_energy_from_ions_beyond_the_cell_eV": 0.09, "states": [{"charge": 1, "net_spin_μB": 1, "structure_in_HSE06": "One Mg lies 0.52 Å from a 4-fold site of Si, with 4 C at 2.02 to 2.57 Å and 1 S at 2.36 Å. One S lies on a 4-fold site of C, with 3 Si at 2.16 to 2.17 Å and 1 Mg at 2.36 Å. Those two atoms are 2.36 Å apart.", "relaxation_energy_eV": {"HSE06": 0.3, "DD-r²SCAN": 0.32, "HISS": 0.43, "r²SCAN": 0.18}, "phonon_energy_meV": {"HSE06": 58, "DD-r²SCAN": 59, "HISS": 63, "r²SCAN": 56}, "Huang_Rhys_factor": {"HSE06": 4.3, "DD-r²SCAN": 4.7, "HISS": 6.2, "r²SCAN": 2.3}}, {"charge": 0, "net_spin_μB": 0, "structure_in_HSE06": "One Mg lies 0.49 Å from a 4-fold site of Si, with 4 C at 2.03 to 2.61 Å and 1 S at 2.34 Å. One S lies on a 4-fold site of C, with 3 Si at 2.15 to 2.16 Å and 1 Mg at 2.34 Å. Those two atoms are 2.34 Å apart.", "relaxation_energy_eV": {"HSE06": 0.38, "DD-r²SCAN": 0.41, "HISS": 0.49, "r²SCAN": 0.22}, "phonon_energy_meV": {"HSE06": 66, "DD-r²SCAN": 67, "HISS": 68, "r²SCAN": 66}, "Huang_Rhys_factor": {"HSE06": 5.1, "DD-r²SCAN": 5.6, "HISS": 6.7, "r²SCAN": 2.7}}], "electron_capture": {"reaction": "Mg_Si–S_C(+1) + e⁻ → Mg_Si–S_C(0)", "centre": "attractive", "energy_released_eV": {"HSE06": 2.75, "DD-r²SCAN": 2.96, "HISS": 3.06, "r²SCAN": 2.45}, "barrier_on_the_curves_eV": {"HSE06": "over 2.5", "DD-r²SCAN": "over 2.5", "HISS": "over 2.5", "r²SCAN": "over 2.5"}, "Marcus's_barrier_eV": {"HSE06": "over 2.5", "DD-r²SCAN": "over 2.5", "HISS": "over 2.5", "r²SCAN": "over 2.5"}, "emitted_light_eV": {"HSE06": 2.37, "DD-r²SCAN": 2.55, "HISS": 2.56, "r²SCAN": 2.23}, "its_width_at_0_K_eV": {"HSE06": 0.42, "DD-r²SCAN": 0.43, "HISS": 0.46, "r²SCAN": 0.34}, "absorbed_light_that_frees_the_carrier_eV": {"HSE06": 3.05, "DD-r²SCAN": 3.28, "HISS": 3.49}, "doubts_on_the_cross_section": "In HSE06 the capture releases over three times its relaxation energy, where one vibration gives far too little, and other routes usually take over. An attractive centre often captures much faster through its hydrogen-like states.", "direct_multiphonon_cross_section_at_300_K_cm²": {"HSE06": "under 1e-24", "DD-r²SCAN": "under 1e-24", "HISS": "under 1e-24", "r²SCAN": "under 1e-24"}, "in_HSE06": {"coupling_eV_per_u½Å": 0.0049, "coupling_taken_at": "Mg_Si–S_C(0)", "Sommerfeld_factor_at_300_K": 9.5}}, "hole_capture": {"reaction": "Mg_Si–S_C(0) + h⁺ → Mg_Si–S_C(+1)", "centre": "neutral", "energy_released_eV": {"HSE06": 0.39, "DD-r²SCAN": 0.54, "HISS": 0.63, "r²SCAN": 0.16}, "barrier_rests_on_an_extended_curve_in": "HSE06, DD-r²SCAN and HISS", "barrier_on_the_curves_eV": {"HSE06": 0.01, "DD-r²SCAN": 0.05, "HISS": 0.03, "r²SCAN": 0.0}, "Marcus's_barrier_eV": {"HSE06": 0.0, "DD-r²SCAN": 0.02, "HISS": 0.01, "r²SCAN": 0.0}, "emitted_light_eV": {"HSE06": 0.09, "DD-r²SCAN": 0.22, "HISS": 0.19}, "absorbed_light_that_frees_the_carrier_eV": {"HSE06": 0.77, "DD-r²SCAN": 0.96, "HISS": 1.12, "r²SCAN": 0.38}, "direct_multiphonon_cross_section_at_300_K_cm²": {"HSE06": 2.5e-14, "DD-r²SCAN": 1.4e-14, "HISS": 2.1e-14, "r²SCAN": 1.7e-14}, "its_range_among_the_hybrids_in_decades": 0.3, "in_HSE06": {"coupling_eV_per_u½Å": 0.1, "coupling_taken_at": "Mg_Si–S_C(+1)", "Sommerfeld_factor_at_300_K": 1.0, "coefficient_at_300_K_cm³_per_s": 2.3e-07, "cross_section_cm²": {"150 K": 3.5e-14, "450 K": 2.1e-14}, "its_activation_energy_near_300_K_eV": -0.01}}, "agreement_between_methods": {"the_level_lies": {"in the gap's lower half": "HSE06, DD-r²SCAN, HISS and r²SCAN"}, "the_lower_barrier_on_the_curves_is": {"the hole's": "HSE06, DD-r²SCAN, HISS and r²SCAN"}, "the_electron's_capture_is": {"inverted": "HSE06, DD-r²SCAN, HISS and r²SCAN"}, "the_hole's_capture_is": {"inverted": "HSE06, DD-r²SCAN and HISS", "not inverted": "r²SCAN"}, "range_of_λ_among_the_hybrids_as_percent_of_its_mean": 32}, "atoms_in_HSE06": {"orbital_that_takes_the_carrier": "By Löwdin's projections at x = 0.5 and one k-point, which can make like atoms differ, it has 46% on C3 (mostly p), 7% on C2 (mostly p), 6% on C6 (mostly p), 5% on C7 (mostly p) and 5% on C1 (mostly p), and 8% on the half of the atoms that is furthest from the defect.", "bonds_and_near_distances_that_change_most_Å_from_+1_to_0": ["C3–Mg1 2.106 → 2.027", "Si4–C3 1.880 → 1.829", "Si6–C3 1.851 → 1.807", "C3–Si5 1.850 → 1.807", "C4–Mg1 2.569 → 2.607", "Si5–C5 1.890 → 1.917"], "columns": "atom | place at x = 0, in Å from the defect's middle | move to x = 1, in Å | moments at x = 0 and 1, in μB | Bader charges likewise", "nearest_atoms": ["Mg1 | 0.00 0.02 -1.18 | 0.00 -0.01 0.03 | 0.06 0.00 | 1.64 1.64", "S1 | 0.00 -0.02 1.18 | 0.00 0.02 0.01 | 0.01 0.00 | -1.62 -1.63", "C1 | 1.75 1.00 -1.36 | 0.00 0.01 0.00 | 0.03 0.00 | -2.87 -2.89", "C2 | -1.75 1.00 -1.36 | 0.01 0.01 0.00 | 0.04 0.00 | -2.85 -2.89", "C3 | 0.00 -2.08 -1.38 | 0.00 0.07 0.02 | 0.43 0.00 | -2.45 -2.89", "Si1 | 1.75 -1.00 1.95 | -0.01 -0.01 -0.01 | 0.00 0.00 | 2.85 2.84", "Si2 | -1.76 -1.00 1.95 | 0.01 0.00 -0.01 | 0.00 0.00 | 2.85 2.84", "Si3 | 0.00 2.02 1.94 | 0.00 0.00 0.01 | 0.00 0.00 | 2.84 2.84", "C4 | 0.00 0.01 -3.75 | 0.00 -0.01 -0.01 | 0.03 0.00 | -2.83 -2.85", "Si4 | 0.00 -1.83 -3.24 | 0.00 -0.01 0.06 | 0.04 0.00 | 2.85 2.86", "C5 | 1.56 -2.69 1.24 | -0.01 0.00 -0.01 | 0.00 0.00 | -2.86 -2.86", "Si5 | 1.59 -2.69 -0.65 | -0.06 0.00 -0.04 | 0.04 0.00 | 2.87 2.89", "Si6 | -1.59 -2.70 -0.66 | 0.05 0.01 -0.03 | 0.04 0.00 | 2.87 2.88", "C6 | 1.55 -4.45 -1.28 | 0.01 -0.01 0.01 | 0.06 0.00 | -2.81 -2.87", "C7 | -1.55 -4.47 -1.28 | -0.01 -0.01 0.01 | 0.05 0.00 | -2.82 -2.86"]}, "curves_in_HSE06": {"columns": "x | Q in u½Å | the cell's energy in eV above its own minimum, of Mg_Si–S_C(+1) | of Mg_Si–S_C(0). Brackets mark a point that the curve leaves out, as one charge's electrons are changing their state there or before it, and a dash one that wasn't obtained.", "points": ["-3.27 | -2.47 | 2.588 | 4.705", "-2.39 | -1.81 | 1.394 | 3.075", "-1.57 | -1.19 | 0.603 | 1.827", "-0.79 | -0.60 | 0.149 | 0.907", "0.00 | 0.00 | 0.000 | 0.291", "0.25 | 0.19 | 0.014 | 0.165", "0.50 | 0.38 | 0.056 | 0.074", "0.75 | 0.57 | 0.122 | 0.019", "1.00 | 0.76 | 0.208 | 0.000", "1.69 | 1.28 | (0.405) | 0.144", "2.40 | 1.82 | – | 0.606", "3.11 | 2.36 | – | 1.406", "3.86 | 2.92 | – | 2.606"]}, "host_crystal": {"primitive_cell_Å": ["3.0779 0.0000 0.0000", "-1.5390 2.6655 0.0000", "0.0000 0.0000 10.0772"], "supercell_matrix": [[0, 4, 0], [2, -1, -1], [-5, -2, 0]], "nearest_image_Å": 12.3, "means_over_directions_in_r²SCAN": {"optical_permittivity": 6.64, "static_permittivity": 10.0, "mean_longitudinal_optical_phonon_meV": 121}, "masses_of_one_band_and_valley_in_HSE06": {"electron": {"density_of_states": 0.35, "harmonic_mean": 0.34}, "hole": {"density_of_states": 1.6, "harmonic_mean": 0.68}}}, "run_times": ["HSE06 relaxation and search for lower electronic states in our DFT code, 3 runs (160 atoms): 20 to 26 s each on one H100.", "HSE06 in our DFT code: both charges' relaxations, the points of both curves, and the searches for lower electronic states (160 atoms): 161 s on one H100.", "HSE06 relaxation of the perfect supercell, and band edges in the primitive cell, in our DFT code (160 atoms): 12 s on one H200.", "HSE06 electron–phonon couplings with the band edges in our DFT code (160 atoms): 118 s on one H100.", "DD-r²SCAN in our DFT code: both charges' relaxations, the points of both curves, and the searches for lower electronic states (160 atoms): 227 s on one H100.", "DD-r²SCAN relaxation of the perfect supercell, and band edges in the primitive cell, in our DFT code (160 atoms): 15 s on one H100.", "HISS in our DFT code: both charges' relaxations, the points of both curves, and the searches for lower electronic states (160 atoms): 320 s on one H100.", "HISS relaxation of the perfect supercell, and band edges in the primitive cell, in our DFT code (160 atoms): 33 s on one H200.", "r²SCAN in our DFT code: both charges' relaxations, the points of both curves, and the searches for lower electronic states (160 atoms): 886 s on 32 vCPUs (AMD EPYC 9755).", "r²SCAN relaxation of the perfect supercell, and band edges in the primitive cell, in our DFT code (160 atoms): 17 s on 32 vCPUs (AMD EPYC)."]}